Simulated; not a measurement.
{"case": "Cu as an interstitial at the interface of In₀.₂₅Ga₀.₇₅As on GaAs(001)", "method": "The results below are calculated by density functional theory, and not measured. Each follows the name of its functional. The learned potential PET-MAD relaxed 85 starting structures. From its lowest, the roomiest holes, forms found in other regions and displacements of the best, r²SCAN in our DFT code (PAW, 500 eV, Gaussian smearing of 0.1 eV) relaxed 41 to 0.02 eV/Å on a shifted 3×3 k-mesh, and gave the listed sites' values on 7×7. The cell keeps the clean superlattice's size. HSE06, also in our DFT code, ran on the whole cell at r²SCAN's structures. Its value is its difference from r²SCAN on 2×2, added to r²SCAN's. Taking that on 2×2 with another shift instead moves the energies and shifts that are given by up to 0.01 eV. Band edges are the bulk crystal's in the same functional, placed in the cell by the potential at its atoms. For the lower density, only each region's lowest site, and any undistorted rival of a distorted one, were relaxed again by r²SCAN in a wider cell, with spin where they had it and values on 4×4. The meshes leave a change of under about 0.03 eV between the densities unresolved. A site has spin only where a moment is given. Nothing has spin–orbit coupling.", "check_against_measurements": "Eight partition energies, of B, P and As between Si or Ge and SiGe and of Be and Zn at junctions on GaAs and InP, were compared with values worked out from measured concentrations, after scaling to the measured alloy where that differed. r²SCAN had the preferred side right in all eight and missed them by 0.05 eV (root mean square), and HSE06 by 0.07 eV, against 0.12 eV for guessing no preference. Arsenic was tested only against Ge, and the values on Si are means over two ordered alloys, of which that with 25% Ge gave P no preference. No measurement tested the segregation energies to the interface itself, the shifts, the offsets, any interstitial, any other dopant or host, or any other sort of junction.", "numerical_checks": "In 13 cases at such junctions, r²SCAN single points in VASP came within 0.02 eV of our DFT code's for one segregation energy each and any shift, and a finer k-mesh moved those by up to 0.02 eV. A longer search found no lower site for that energy. In eight more, with Li, Na, Cu, Br, Tl, Pb, Sc and Cd, r²SCAN in VASP came within 0.03 eV.", "limits": "This is one ordered interface at 0 K, with one dopant atom in each cell. It has no steps, dislocations, vacancies, clusters or second phases, which can dominate a real sample, and nothing tests whether so much of the dopant would dissolve.", "interface": "Calculated figures here are r²SCAN's, unless another method is named. The cell is a coherent (001) superlattice of 28 Å of GaAs and 29 Å of In₀.₂₅Ga₀.₇₅As, in the zinc-blende structure, at r²SCAN's lattice constant of GaAs (a = 5.667 Å). The In₀.₂₅Ga₀.₇₅As is compressed by 2.0% in the plane. The In₀.₂₅Ga₀.₇₅As is an ordered stand-in for the random alloy, in which every As has one In and three Ga neighbours. Its cation planes are alternately half In and pure Ga, and the boundary is taken at the plane of Ga before the first with In. The atoms and the period were relaxed in r²SCAN from the ideal lattice's sites. No intermixed or stepped interface was tried, and there are no dislocations.", "definitions": "The segregation energy is that of the cell with Cu on the lowest site found at the interface, less that with it on the lowest found in one side's interior, both as an interstitial. It is negative where the dopant prefers the interface, which reaches from about 3.5 Å under the boundary to 3.7 Å over it. The boundary is the height at which GaAs, below, meets In₀.₂₅Ga₀.₇₅As. The energies in sites count from that lowest site at the interface. Every cell is neutral and has one dopant, so in an interior too the dopants form a sheet. Its carriers can pass to the other side, 1 to 2 nm away, so that reference isn't a bulk crystal's at a set Fermi level. The shift is the rise that the dopant gives to the bands of In₀.₂₅Ga₀.₇₅As against those of GaAs, from the electrostatic potential at each side's deep atoms, followed along its slope to the boundary. Only one of the cell's two interfaces is doped. An offset is the edge of In₀.₂₅Ga₀.₇₅As less that of GaAs. It wasn't tried in place of As, Ga or In, where it may lie lower.", "warnings": ["Some of these results are doubtful; see the notes after them."], "dopant_density_in_1e14_per_cm2": 1.56, "segregation_energy_eV": {"from the interior of GaAs": {"r2SCAN": -0.13, "HSE06": -0.13}, "from the interior of In₀.₂₅Ga₀.₇₅As": {"r2SCAN": 0.11, "HSE06": 0.11}}, "band_offset_shift_eV": {"r2SCAN": null, "HSE06": null}, "lowest_site_at_the_interface": {"relaxed_in": "r2SCAN", "place": "the interface", "sort": "as an interstitial", "height_over_the_boundary_A": 0.2, "neighbours": "4 As at 2.51 to 2.57 Å, 1 In at 2.80 Å and 4 Ga at 2.85 to 2.86 Å"}, "partition_energy_eV": {"inside In₀.₂₅Ga₀.₇₅As less inside GaAs": {"r2SCAN": -0.24, "HSE06": -0.24}}, "band_offsets_eV": {"r2SCAN": {"clean": {"valence": 0.11, "conduction": -0.23}}, "HSE06": {"clean": {"valence": 0.12, "conduction": -0.24}}}, "at_a_lower_density_in_r2SCAN": {"dopant_density_in_1e14_per_cm2": 0.78, "segregation_energy_eV": {"from the interior of GaAs": -0.12, "from the interior of In₀.₂₅Ga₀.₇₅As": 0.09}, "band_offset_shift_eV": null, "neighbours_at_the_interface": "4 As at 2.50 to 2.57 Å, 1 In at 2.81 Å and 4 Ga at 2.86 to 2.88 Å"}, "sites": [{"relaxed_in": "r2SCAN", "place": "the interior of GaAs", "sort": "as an interstitial", "height_over_the_boundary_A": -17.0, "neighbours": "4 As at 2.50 Å and 6 Ga at 2.85 to 2.87 Å", "counts_as_the_interface": false, "energy_eV": {"r2SCAN": 0.13}}, {"relaxed_in": "r2SCAN", "place": "the interior of GaAs", "sort": "as an interstitial", "height_over_the_boundary_A": -14.2, "neighbours": "4 As at 2.50 Å and 6 Ga at 2.86 to 2.87 Å", "counts_as_the_interface": false, "energy_eV": {"r2SCAN": 0.13, "HSE06": 0.13}}, {"relaxed_in": "r2SCAN", "place": "the interface", "sort": "as an interstitial", "height_over_the_boundary_A": -0.2, "neighbours": "4 As at 2.44 to 2.55 Å and 3 Ga at 2.67 to 2.75 Å", "counts_as_the_interface": true, "energy_eV": {"r2SCAN": 0.11}, "band_offset_shift_eV": {"r2SCAN": null}}, {"relaxed_in": "r2SCAN", "place": "the interface", "sort": "as an interstitial", "height_over_the_boundary_A": 0.2, "neighbours": "4 As at 2.51 to 2.57 Å, 1 In at 2.80 Å and 4 Ga at 2.85 to 2.86 Å", "counts_as_the_interface": true, "energy_eV": {"r2SCAN": 0.0, "HSE06": 0.0}, "band_offset_shift_eV": {"r2SCAN": null, "HSE06": null}}, {"relaxed_in": "r2SCAN", "place": "the interface", "sort": "as an interstitial", "height_over_the_boundary_A": 2.9, "neighbours": "4 As at 2.56 Å, 4 Ga at 2.82 to 2.97 Å and 2 In at 2.89 Å", "counts_as_the_interface": true, "energy_eV": {"r2SCAN": 0.02, "HSE06": 0.01}, "band_offset_shift_eV": {"r2SCAN": null, "HSE06": null}}, {"relaxed_in": "r2SCAN", "place": "the interior of In₀.₂₅Ga₀.₇₅As", "sort": "as an interstitial", "height_over_the_boundary_A": 11.8, "neighbours": "4 As at 2.57 Å, 4 Ga at 2.83 to 2.85 Å and 2 In at 2.98 Å", "counts_as_the_interface": false, "energy_eV": {"r2SCAN": -0.11, "HSE06": -0.11}}, {"relaxed_in": "r2SCAN", "place": "the interior of In₀.₂₅Ga₀.₇₅As", "sort": "as an interstitial", "height_over_the_boundary_A": 14.7, "neighbours": "4 As at 2.56 Å, 4 Ga at 2.83 to 2.97 Å and 2 In at 2.89 Å", "counts_as_the_interface": false, "energy_eV": {"r2SCAN": -0.01}}], "change_in_an_electrons_potential_energy": {"about": "In r²SCAN, with the dopant on that lowest site: the median over the other atoms in slices of 4 Å, against the deep atoms of GaAs.", "height_over_the_boundary_A": [-26, -22, -18, -14, -10, -6, -2, 1, 6, 10, 14, 18, 22, 26, 29], "eV": [0.05, 0.04, 0.02, 0.0, -0.03, -0.1, -0.19, -0.22, -0.09, 0.0, 0.03, 0.06, 0.07, 0.06, 0.06]}, "why_null": ["For r²SCAN's shift, HSE06's shift, the lower density's shift and a shift in sites: the doped cell has a partly filled band or bent bands, so that the shift depends on where it's read."], "structures": {"about": "Cartesian positions in Å, both relaxed in r²SCAN. The doped one has the lowest site at the interface, and began from PET-MAD's relaxed structure. Atoms count from 1.", "cell": [[8.0147, 0.0, 0.0], [0.0, 8.0147, 0.0], [0.0, 0.0, 57.7388]], "boundary_z": 27.62, "clean": ["As 4.007 2.028 0.699", "As -0.001 6.035 0.699", "As 4.007 5.987 0.699", "As -0.001 1.980 0.699", "Ga -0.001 0.000 2.137", "Ga 4.007 4.008 2.137", "Ga 4.007 0.000 2.095", "Ga -0.001 4.007 2.095", "As 2.012 0.000 3.533", "As 6.020 4.007 3.533", "As 6.001 0.000 3.533", "As 1.994 4.007 3.533", "Ga 2.003 2.004 4.950", "Ga 6.010 6.011 4.950", "Ga 2.003 6.011 4.950", "Ga 6.011 2.004 4.950", "As 4.007 2.006 6.367", "As 0.000 6.014 6.367", "As 4.007 6.008 6.367", "As 0.000 2.001 6.367", "Ga 0.000 0.000 7.786", "Ga 4.007 4.007 7.786", "Ga 4.007 0.000 7.781", "Ga -0.001 4.007 7.781", "As 2.004 0.000 9.200", "As 6.011 4.007 9.201", "As 6.010 0.000 9.201", "As 2.002 4.007 9.201", "Ga 2.003 2.003 10.618", "Ga 6.010 6.011 10.617", "Ga 2.003 6.011 10.617", "Ga 6.011 2.004 10.618", "As 4.007 2.003 12.034", "As 0.000 6.011 12.034", "As 4.007 6.010 12.034", "As 0.000 2.003 12.034", "Ga 0.000 0.000 13.451", "Ga 4.007 4.007 13.451", "Ga 4.007 -0.001 13.451", "Ga 0.000 4.007 13.451", "As 2.003 -0.001 14.868", "As 6.010 4.007 14.868", "As 6.011 0.000 14.868", "As 2.004 4.007 14.868", "Ga 2.003 2.003 16.285", "Ga 6.011 6.011 16.285", "Ga 2.003 6.010 16.285", "Ga 6.011 2.003 16.285", "As 4.007 2.002 17.702", "As 0.000 6.009 17.702", "As 4.007 6.011 17.702", "As 0.000 2.004 17.702", "Ga 0.000 -0.001 19.116", "Ga 4.007 4.007 19.117", "Ga 4.007 -0.001 19.121", "Ga 0.000 4.006 19.121", "As 2.001 -0.001 20.536", "As 6.008 4.007 20.536", "As 6.013 -0.001 20.536", "As 2.006 4.006 20.536", "Ga 2.003 2.003 21.953", "Ga 6.011 6.010 21.953", "Ga 2.003 6.010 21.952", "Ga 6.010 2.003 21.953", "As 4.007 1.994 23.369", "As -0.001 6.001 23.369", "As 4.007 6.020 23.369", "As -0.001 2.012 23.369", "Ga -0.001 -0.001 24.765", "Ga 4.007 4.007 24.765", "Ga 4.006 0.000 24.808", "Ga -0.001 4.007 24.808", "As 1.979 0.000 26.203", "As 5.986 4.007 26.203", "As 6.034 -0.001 26.203", "As 2.027 4.007 26.203", "Ga 2.003 2.003 27.622", "Ga 6.010 6.011 27.622", "Ga 2.002 6.011 27.622", "Ga 6.010 2.003 27.622", "As 4.006 1.900 29.031", "As -0.001 5.907 29.031", "As 4.006 6.116 29.031", "As -0.001 2.108 29.031", "In -0.002 0.000 30.529", "In 4.005 4.008 30.529", "Ga 4.006 0.001 30.583", "Ga -0.002 4.008 30.583", "As 2.067 0.001 32.084", "As 6.074 4.008 32.084", "As 5.945 0.001 32.084", "As 1.937 4.008 32.084", "Ga 2.002 2.005 33.498", "Ga 6.009 6.012 33.498", "Ga 2.002 6.012 33.497", "Ga 6.009 2.004 33.498", "As 4.006 1.923 34.911", "As -0.002 5.930 34.911", "As 4.005 6.093 34.911", "As -0.002 2.086 34.911", "In -0.001 0.001 36.434", "In 4.006 4.009 36.435", "Ga 4.006 0.001 36.441", "Ga -0.002 4.008 36.442", "As 2.079 0.001 37.966", "As 6.086 4.008 37.966", "As 5.934 0.001 37.965", "As 1.926 4.008 37.966", "Ga 2.003 2.005 39.379", "Ga 6.010 6.012 39.380", "Ga 2.002 6.012 39.379", "Ga 6.010 2.004 39.379", "As 4.006 1.927 40.793", "As -0.001 5.934 40.793", "As 4.006 6.090 40.793", "As -0.001 2.083 40.793", "In 0.000 0.001 42.320", "In 4.008 4.008 42.320", "Ga 4.007 0.001 42.320", "Ga 0.000 4.008 42.320", "As 2.081 0.001 43.848", "As 6.089 4.008 43.848", "As 5.933 0.001 43.847", "As 1.925 4.008 43.847", "Ga 2.003 2.005 45.261", "Ga 6.011 6.012 45.262", "Ga 2.003 6.012 45.261", "Ga 6.010 2.004 45.261", "As 4.007 1.928 46.675", "As 0.000 5.936 46.675", "As 4.007 6.088 46.675", "As 0.000 2.080 46.675", "In 0.000 0.001 48.206", "In 4.008 4.008 48.207", "Ga 4.007 0.001 48.199", "Ga 0.000 4.008 48.199", "As 2.085 0.001 49.730", "As 6.093 4.008 49.730", "As 5.930 0.000 49.729", "As 1.923 4.008 49.730", "Ga 2.004 2.004 51.143", "Ga 6.011 6.012 51.143", "Ga 2.004 6.011 51.143", "Ga 6.011 2.004 51.143", "As 4.007 1.939 52.557", "As 0.000 5.947 52.557", "As 4.007 6.076 52.557", "As 0.000 2.068 52.557", "In 0.000 0.000 54.111", "In 4.007 4.007 54.112", "Ga 4.007 0.000 54.058", "Ga 0.000 4.007 54.058", "As 2.108 0.000 55.610", "As 6.115 4.007 55.610", "As 5.906 0.000 55.609", "As 1.899 4.008 55.610", "Ga 2.003 2.004 57.019", "Ga 6.011 6.011 57.019", "Ga 2.003 6.011 57.019", "Ga 6.010 2.004 57.019"], "doped": ["As 4.011 2.044 0.687", "As 0.003 6.052 0.686", "As 4.011 6.003 0.687", "As 0.003 1.996 0.686", "Ga 0.004 0.016 2.122", "Ga 4.011 4.024 2.122", "Ga 4.011 0.016 2.078", "Ga 0.004 4.024 2.077", "As 2.017 0.016 3.513", "As 6.025 4.024 3.513", "As 6.005 0.016 3.513", "As 1.998 4.024 3.513", "Ga 2.008 2.020 4.926", "Ga 6.015 6.027 4.926", "Ga 2.008 6.027 4.926", "Ga 6.015 2.020 4.926", "As 4.011 2.023 6.338", "As 0.004 6.030 6.339", "As 4.011 6.024 6.338", "As 0.004 2.017 6.339", "Ga 0.004 0.016 7.754", "Ga 4.012 4.024 7.754", "Ga 4.012 0.016 7.748", "Ga 0.004 4.024 7.750", "As 2.010 0.016 9.164", "As 6.016 4.024 9.165", "As 6.014 0.016 9.164", "As 2.007 4.024 9.165", "Ga 2.009 2.019 10.577", "Ga 6.015 6.028 10.577", "Ga 2.009 6.028 10.577", "Ga 6.015 2.019 10.577", "As 4.012 2.019 11.992", "As 0.004 6.029 11.989", "As 4.012 6.028 11.992", "As 0.004 2.018 11.989", "Ga 0.004 0.016 13.405", "Ga 4.012 4.024 13.403", "Ga 4.012 0.016 13.407", "Ga 0.004 4.024 13.398", "As 2.007 0.016 14.820", "As 6.018 4.023 14.813", "As 6.017 0.016 14.820", "As 2.006 4.023 14.813", "Ga 2.006 2.023 16.229", "Ga 6.018 6.024 16.229", "Ga 2.006 6.024 16.229", "Ga 6.018 2.023 16.229", "As 4.012 2.025 17.638", "As 0.004 6.024 17.648", "As 4.012 6.022 17.638", "As 0.004 2.023 17.648", "Ga 0.004 0.016 19.056", "Ga 4.011 4.023 19.058", "Ga 4.012 0.016 19.038", "Ga 0.004 4.023 19.069", "As 2.017 0.016 20.459", "As 6.009 4.023 20.482", "As 6.007 0.016 20.460", "As 2.013 4.023 20.482", "Ga 2.014 2.008 21.882", "Ga 6.008 6.038 21.882", "Ga 2.014 6.038 21.882", "Ga 6.008 2.009 21.882", "As 4.011 2.004 23.317", "As 0.004 6.046 23.280", "As 4.011 6.042 23.317", "As 0.004 2.001 23.280", "Ga 0.003 0.016 24.709", "Ga 4.012 4.023 24.708", "Ga 4.010 0.016 24.759", "Ga 0.007 4.023 24.673", "As 1.983 0.016 26.159", "As 6.014 4.023 26.152", "As 6.037 0.016 26.160", "As 2.012 4.023 26.155", "Ga 1.995 2.007 27.601", "Ga 6.022 6.039 27.601", "Ga 1.994 6.040 27.601", "Ga 6.023 2.008 27.601", "As 4.008 1.863 29.041", "As 0.001 5.923 29.033", "As 4.008 6.189 29.041", "As 0.001 2.125 29.033", "In -0.002 0.017 30.546", "In 4.007 4.026 30.575", "Ga 4.004 0.019 30.738", "Ga 0.000 4.024 30.592", "As 2.022 0.017 32.166", "As 6.087 4.024 32.109", "As 5.987 0.017 32.165", "As 1.927 4.024 32.110", "Ga 1.988 2.031 33.553", "Ga 6.024 6.018 33.552", "Ga 1.988 6.018 33.553", "Ga 6.024 2.031 33.552", "As 4.007 1.943 34.944", "As -0.002 5.929 34.973", "As 4.007 6.105 34.944", "As -0.001 2.120 34.973", "In -0.001 0.017 36.471", "In 4.006 4.024 36.475", "Ga 4.007 0.017 36.475", "Ga -0.002 4.025 36.517", "As 2.080 0.017 37.999", "As 6.076 4.024 38.017", "As 5.933 0.017 37.999", "As 1.936 4.024 38.016", "Ga 2.007 2.017 39.418", "Ga 6.007 6.032 39.419", "Ga 2.007 6.032 39.418", "Ga 6.007 2.017 39.419", "As 4.007 1.938 40.832", "As 0.000 5.952 40.824", "As 4.007 6.110 40.832", "As 0.000 2.097 40.824", "In 0.000 0.017 42.350", "In 4.007 4.024 42.350", "Ga 4.007 0.017 42.359", "Ga 0.000 4.024 42.347", "As 2.080 0.017 43.877", "As 6.090 4.024 43.872", "As 5.935 0.017 43.877", "As 1.925 4.024 43.873", "Ga 2.003 2.022 45.285", "Ga 6.012 6.027 45.285", "Ga 2.003 6.027 45.285", "Ga 6.012 2.022 45.285", "As 4.008 1.945 46.694", "As 0.001 5.951 46.695", "As 4.008 6.103 46.694", "As 0.001 2.097 46.695", "In 0.001 0.017 48.222", "In 4.009 4.024 48.222", "Ga 4.009 0.017 48.213", "Ga 0.001 4.024 48.216", "As 2.087 0.017 49.741", "As 6.094 4.024 49.741", "As 5.931 0.017 49.741", "As 1.924 4.024 49.741", "Ga 2.006 2.020 51.150", "Ga 6.013 6.028 51.150", "Ga 2.006 6.028 51.150", "Ga 6.013 2.020 51.150", "As 4.009 1.956 52.560", "As 0.002 5.964 52.560", "As 4.009 6.092 52.560", "As 0.002 2.084 52.560", "In 0.003 0.017 54.112", "In 4.010 4.024 54.112", "Ga 4.010 0.017 54.056", "Ga 0.003 4.024 54.056", "As 2.112 0.016 55.605", "As 6.119 4.024 55.605", "As 5.909 0.016 55.605", "As 1.901 4.024 55.605", "Ga 2.007 2.020 57.010", "Ga 6.014 6.028 57.010", "Ga 2.007 6.027 57.010", "Ga 6.014 2.020 57.010", "Cu 4.014 4.026 27.770"]}, "notes_on_the_results": {"warnings": ["In r²SCAN Cu lies lower inside In₀.₂₅Ga₀.₇₅As than on any site that was found at the interface."]}, "run_times": ["r²SCAN relaxation in our DFT code, 36 runs (160 to 161 atoms): 259 to 1,764 s each on 16 vCPUs (AMD EPYC, Intel Xeon).", "search of the dopant's sites with the learned potential PET-MAD (160 atoms): 189 s on 16 vCPUs (Intel Xeon).", "r²SCAN relaxation in our DFT code, 10 runs (161 to 321 atoms): 176 to 916 s each on 32 vCPUs (AMD EPYC, Intel Xeon).", "r²SCAN single point in our DFT code, 12 runs (160 to 161 atoms): 292 to 651 s each on 32 vCPUs (AMD EPYC).", "HSE06 single point in our DFT code, 10 runs (160 to 161 atoms): 191 to 274 s each on 32 vCPUs (AMD EPYC, Intel Xeon).", "r²SCAN single point in our DFT code, 10 runs (160 to 161 atoms): 93 to 143 s each on 16 vCPUs (AMD EPYC).", "r²SCAN single point in our DFT code, 4 runs (320 to 321 atoms): 488 to 974 s each on 60 vCPUs (Intel Xeon).", "r²SCAN band edges of a bulk crystal in our DFT code, 4 runs (2 to 8 atoms): 2 to 16 s each on 16 vCPUs (AMD EPYC).", "HSE06 band edges of a bulk crystal in our DFT code, 2 runs (2 to 8 atoms): 8 to 35 s each on 16 vCPUs (AMD EPYC)."]}